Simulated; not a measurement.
{"formula": "Li3RuO4", "space_group": "P2/c", "property": "band gap and magnetic moments under pressure", "method": {"name": "r²SCAN, from cells of slightly less and more volume with the shape and atoms relaxed, at 0 K", "program": "dft", "known_error": "In our tests of r²SCAN on nine mostly stiff crystals without moments, the gap's dE/d ln V was on average 1.0 eV from the measured one and its dE/dP 7 meV per GPa, though a soft crystal's error per GPa can be many times that, and those tests say nothing of a magnet's slopes."}, "notes": ["The remaining notes are on the crystal's structure and ground state.", "r²SCAN can choose the wrong magnetic order, or give one to a crystal that really has none."], "caution": "The crystal's structure or ground state is in some doubt; see the notes after the results.", "structure": {"cell": {"a": 5.085, "b": 5.857, "c": 5.077, "beta": 110.24}, "sites": [["Li", "2e", 0, 0.1051, 0.25], ["Li", "2e", 0, 0.6345, 0.25], ["Li", "2f", 0.5, 0.879, 0.25], ["Ru", "2f", 0.5, 0.3553, 0.25], ["O", "4g", 0.2574, 0.1377, 0.0198], ["O", "4g", 0.2748, 0.3893, 0.4939]], "relaxed_in": "r²SCAN", "starting_structure": "a measured one from the Crystallography Open Database"}, "values": {"gap_slope_with_pressure_meV_per_GPa": -10.6, "gap_slope_with_log_volume_eV": 1.04, "least_direct_gap_slope_with_log_volume_eV": 1.14, "log_moment_slope_with_log_volume": 0.0, "hydrostatic_bulk_modulus_GPa": 98.9}, "ground_state": {"method": "r²SCAN", "program": "dft", "energy_above_hull_meV_per_atom": 0, "band_gap_eV": 1.48, "magnetic_order": "antiferromagnetic"}, "notes_on_the_results": {"notes": ["With 2% less and more volume (steps of 0.02 in ln V), and the shape and atoms relaxed, in the same magnetic order, the pressure changes by +2.07 and −1.89 GPa, which is a bulk modulus of 98.9 GPa. Each 1% of volume changes a by 0.42%, b by 0.31% and c by 0.31%, and the angles too.", "The r²SCAN gap changes by −22 meV when squeezed and by +20 meV when stretched, so dE/d ln V is 1.04 eV and dE/dP is −10.6 meV per GPa.", "The least direct gap changes by −24 meV when squeezed and by +22 meV when stretched, so its dE/d ln V is 1.14 eV and its dE/dP is −11.5 meV per GPa.", "The integral of the spin density's size, which is 0.35 μB per atom, changes by −0.03% when squeezed and by −0.01% when stretched, so d ln m/d ln V is 0.00.", "The remaining notes are on the crystal's structure and ground state.", "Without a U, the gap in r²SCAN of a compound with moments on an open d shell can be several times too narrow.", "The ground state leaves out spin–orbit coupling, which is strong on Ru, and can change or remove the moments, and with them the order and any gap."]}, "run_times": {"this_property": ["r²SCAN relaxation in a fixed cell, 7 runs (32 atoms, 144 k-points, spin-polarised): from 27 s (4 steps) to 47 s (5 steps) on 16 vCPUs (AMD EPYC), summing to 4.2 min.", "r²SCAN single point with band energies, 3 runs (32 atoms, 144 k-points, bands at 84 k-points, spin-polarised): 22 to 31 s each on 16 vCPUs (AMD EPYC), summing to 81 s.", "Together these used 89 vCPU-minutes."]}}